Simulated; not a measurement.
{"property": "capture of carriers at a defect's level", "host": "α-Al₂O₃", "formula": "Al2O3", "space_group": "R-3c", "defect": "Y on a site of Al next to an interstitial H", "symbol": "Y_Al–H_i", "level": "(0/-1)", "method": "Every value is calculated by DFT, and not measured, in our plane-wave PAW DFT code. Each is under its method's name: the screened hybrid HSE06; DD-r²SCAN, which is r²SCAN with a share of 1/ε∞ = 0.322 of unscreened exact exchange; the middle-range hybrid HISS; or plain r²SCAN, whose gap is too narrow. The cell has 190 sites, on r²SCAN's lattice, with one mean-value k-point and smooth cutoffs centred on 510 eV (HSE06 and HISS) and 540 eV (DD-r²SCAN and r²SCAN). Each charge's start came from a search of many sites, shapes and spins in r²SCAN and HSE06, on an earlier build. HSE06 relaxed those starts. To find two states that a downhill path joins, one charge's structure is then given the other charge and relaxed. Each method relaxed both states at those spins, and followed each along the line through the minima, with closed shells kept unpolarised. Lower electronic states were searched for at both minima's structures, and not at the other points. The points take a looser SCF tolerance than the default, which moved a test's energy by under 0.2 meV. Where the carrier leaves its orbital on the defect, the difference of the two curves is extended as a straight line. Levels have Kumagai and Oba's correction (Phys. Rev. B 89, 195205), and count from that method's own band edges. The ions beyond the cell are added, as a second vibration that a point charge displaces, to the relaxation energies, Huang–Rhys factors, light, barriers and cross-sections. Cross-sections follow Alkauskas, Yan and Van de Walle (Phys. Rev. B 90, 075202), on each method's anharmonic curves. All take HSE06's electron–phonon coupling with the bands within 26 meV of the edge, uncorrected for the cell's charge, and a point charge's Sommerfeld factor at HSE06's harmonic mean mass. That analysis is by our own code. There is no spin–orbit coupling, dispersion term, vibrational entropy or narrowing of the gap by vibrations.", "lab_check": {"result": "This kind missed most of the marks that were set before it was compared with measurements. Only its levels passed. The figures are HSE06's, mostly for Si, Ge and GaN, and no gate oxide or silicon nitride was checked.", "levels": "Passed in HSE06 and DD-r²SCAN, and missed in the other two. 55 of 57 were found, and missed by 0.13 eV on average (10% of the gap), and by up to 0.67. DD-r²SCAN's missed by 0.13, HISS's by 0.18 and r²SCAN's by 0.28. Differences within a host missed by 0.14 eV, which is 90% of their mean size, though those over 0.2 eV had the right sign in 93% of pairs. The only three in oxides (Ga₂O₃ and ZnO) were all about 0.4 eV too shallow (34 to 71% of their depth). HSE06's gaps of GaN and AlN are 8% too narrow, and the other hybrids' 5 to 16% too wide. Oxides' gaps may be further off.", "relaxation_energies": "Missed. 20 were too large by 0.17 eV on average (53% of the measured mean), as an offset and not a factor, and the other hybrids' were larger still. In GaN about 0.07 eV of that comes from how the measured ones are defined. Changes within a host were good to 28%, and those over 0.1 eV had the right sign in 96% of pairs. Ten phonon energies were 37% too low, largely as they leave out the ions beyond the cell.", "light": "Missed. All 16 energies were too low, by 0.45 eV on average (17%; DD-r²SCAN's missed by 12% and HISS's by 11%) and by up to 1.3 in ZnO, though changes over 0.2 eV within a host all had the right sign. Ten widths in GaN were within 11% on average, but their order was unreliable.", "cross_sections": "Missed badly. 30 of 44 got a value. The 16 that release under three times their relaxation energy were off by a median factor of 10, and by up to 10⁵. The other 14 were off by a median factor of about 6,000, and by up to 10¹⁰ or more, nearly all too low, as were all 7 at attractive centres.", "barriers": "Missed. The cross-sections' own had a value for only 11, which missed by 0.02 eV on average, or as much as their size. Of the 16 classical barriers on the curves, 8 were under 0.1 eV, and the rest were 0.12 to 2.3 eV. So a high barrier or a small cross-section here doesn't show that the real capture is slow."}, "known_error": "A random sample, of 69 levels of 25 defects, was repeated in HSE06 in a cell about twice as large, at one k-point. In gaps over 2 eV the levels moved by 0.3% of the gap on average, the relaxation energies by 1.5% of their mean and the barriers by 5% of theirs. In narrower gaps those were 1.3%, 7% and 27%, the last mostly in a few cases. Cross-sections typically moved under twofold, but at worst by over 10⁵ (in Ge). By the later, fuller set of those repeats, about one in nine distances between the minima, and one in seven Huang–Rhys factors, moved by 10% or more. Searching 26 crossings in all coordinates changed their barriers by about 20% of their mean, and lowered 5 by over 0.1 eV. In a small cell, VASP's HSE06 repeated 172 sums of the two relaxation energies to 0.3% of their mean in the wider gaps, and to 0.5% in the narrower. In one more it ended in another electronic state, and was 55% higher. A barrier that rests on an extended curve is rough. Searching 61 defects again, with three times the random moves, found a lower state at 7 of their 183 stable charges (4%).", "definitions": "Q is the mass-weighted distance along the straight line from the higher charge's minimum (x = 0) to the lower's (x = 1). A charge's relaxation energy is its energy at the other's structure above its own minimum. Its phonon energy is from the cell's curvature along Q about that minimum, and its Huang–Rhys factor counts the phonons in its relaxation. A barrier on the curves is the least classical energy at which the two states meet, with the carrier at its band's edge. Tunnelling or a crossing off the line can make a real activation energy far lower, and a repulsive centre's field adds to it. Marcus's is (released − λ)²/4λ, for the mean relaxation energy λ, where the two are within twofold. A capture is inverted if it releases more than the final charge's relaxation energy. Light's energies are vertical ones, between the level and that band's edge. They're given where they lie in the gap and both charges keep the carrier on the defect, and don't show that it glows. A width is at half height, for a Gaussian. It takes one vibration along the line for all those in the cell, and so is narrower than they would give wherever soft and stiff ones both take part. A cross-section is for direct capture by many phonons alone, into one final structure, and is the coefficient over √(3kT/m), with the density-of-states mass. It leaves out capture through excited or hydrogen-like states, other vibrations, Auger capture and light, so a real one can be far larger. The carrier is taken to be in its band, though many oxides trap holes by themselves. A host's atom between the sites, with an empty site beside it, has sometimes just swung aside by about 1 Å, with its bonds whole. A small v is a vacancy.", "notes_with_values_in_HSE06_unless_they_name_another_method": ["Some of these results are doubtful; see the notes after them."], "band_gap_eV": {"HSE06": 8.11, "DD-r²SCAN": 10.15, "HISS": 9.45, "r²SCAN": 7.15}, "level_above_valence_band_eV": {"HSE06": 4.76, "DD-r²SCAN": 5.91, "HISS": 5.42, "r²SCAN": 4.04}, "distance_between_the_minima_u½Å": {"HSE06": 3.28, "DD-r²SCAN": 3.27, "HISS": 3.29, "r²SCAN": 3.29}, "longest_move_of_an_atom_Å": {"HSE06": 0.33, "DD-r²SCAN": 0.32, "HISS": 0.33, "r²SCAN": 0.31}, "part_of_each_relaxation_energy_from_ions_beyond_the_cell_eV": 0.39, "states": [{"charge": 0, "net_spin_μB": 1, "structure_in_HSE06": "One H lies between the sites, with 2 Al at 1.91 to 2.00 Å and 6 O at 2.00 to 2.11 Å. One Y lies on a 6-fold site of Al, with 6 O at 2.06 to 2.29 Å. Those two atoms are 2.78 Å apart.", "relaxation_energy_eV": {"HSE06": 2.47, "DD-r²SCAN": 2.7, "HISS": 2.72, "r²SCAN": 2.38}, "phonon_energy_meV": {"HSE06": 42, "DD-r²SCAN": 44, "HISS": 44, "r²SCAN": 41}, "Huang_Rhys_factor": {"HSE06": 53.0, "DD-r²SCAN": 56.0, "HISS": 56.0, "r²SCAN": 52.0}}, {"charge": -1, "net_spin_μB": 0, "structure_in_HSE06": "One H lies between the sites, with 2 Al at 1.72 to 1.78 Å and 1 O at 2.01 Å. One Y lies on a 6-fold site of Al, with 6 O at 2.07 to 2.30 Å and 1 H at 2.29 Å. Those two atoms are 2.29 Å apart.", "relaxation_energy_eV": {"HSE06": 2.49, "DD-r²SCAN": 2.67, "HISS": 2.7, "r²SCAN": 2.44}, "phonon_energy_meV": {"HSE06": 44, "DD-r²SCAN": 45, "HISS": 45, "r²SCAN": 43}, "Huang_Rhys_factor": {"HSE06": 51.0, "DD-r²SCAN": 54.0, "HISS": 55.0, "r²SCAN": 51.0}}], "electron_capture": {"reaction": "Y_Al–H_i(0) + e⁻ → Y_Al–H_i(-1)", "centre": "neutral", "energy_released_eV": {"HSE06": 3.35, "DD-r²SCAN": 4.24, "HISS": 4.02, "r²SCAN": 3.11}, "barrier_on_the_curves_eV": {"r²SCAN": 0.07}, "Marcus's_barrier_eV": {"HSE06": 0.08, "DD-r²SCAN": 0.22, "HISS": 0.16, "r²SCAN": 0.05}, "emitted_light_eV": {"HSE06": 0.87, "DD-r²SCAN": 1.57, "HISS": 1.32, "r²SCAN": 0.67}, "its_width_at_0_K_eV": {"DD-r²SCAN": 0.82, "HISS": 0.83}, "absorbed_light_that_frees_the_carrier_eV": {"HSE06": 5.82, "DD-r²SCAN": 6.94, "HISS": 6.74, "r²SCAN": 5.5}, "direct_multiphonon_cross_section_at_300_K_cm²": {"HSE06": 8.3e-15, "DD-r²SCAN": 8.1e-17, "HISS": 6.4e-16, "r²SCAN": 2.1e-14}, "its_range_among_the_hybrids_in_decades": 2.0, "in_HSE06": {"coupling_eV_per_u½Å": 0.099, "coupling_taken_at": "Y_Al–H_i(-1)", "Sommerfeld_factor_at_300_K": 1.0, "coefficient_at_300_K_cm³_per_s": 1.6e-07, "cross_section_cm²": {"150 K": 7.6e-15, "450 K": 1e-14}, "its_activation_energy_near_300_K_eV": 0.01}}, "hole_capture": {"reaction": "Y_Al–H_i(-1) + h⁺ → Y_Al–H_i(0)", "centre": "attractive", "energy_released_eV": {"HSE06": 4.76, "DD-r²SCAN": 5.91, "HISS": 5.42, "r²SCAN": 4.04}, "barrier_rests_on_an_extended_curve_in": "HISS and r²SCAN", "Marcus's_barrier_eV": {"HSE06": 0.53, "DD-r²SCAN": 0.97, "HISS": 0.68, "r²SCAN": 0.27}, "emitted_light_eV": {"HSE06": 2.3, "DD-r²SCAN": 3.21, "HISS": 2.7, "r²SCAN": 1.65}, "its_width_at_0_K_eV": {"HSE06": 0.79, "DD-r²SCAN": 0.84, "HISS": 0.84, "r²SCAN": 0.76}, "absorbed_light_that_frees_the_carrier_eV": {"HSE06": 7.25, "DD-r²SCAN": 8.58, "HISS": 8.12, "r²SCAN": 6.48}, "doubts_on_the_cross_section": "An attractive centre often captures much faster through its hydrogen-like states.", "direct_multiphonon_cross_section_at_300_K_cm²": {"HSE06": 4.9e-21, "DD-r²SCAN": "under 1e-24", "HISS": 1.6e-22, "r²SCAN": 2.7e-18}, "in_HSE06": {"coupling_eV_per_u½Å": 0.0075, "coupling_taken_at": "Y_Al–H_i(0)", "Sommerfeld_factor_at_300_K": 15.0, "coefficient_at_300_K_cm³_per_s": 3.9e-14, "cross_section_cm²": {"150 K": 1.8e-21, "450 K": 2.3e-20}, "its_activation_energy_near_300_K_eV": 0.08}}, "agreement_between_methods": {"the_level_lies": {"in the gap's upper half": "HSE06, DD-r²SCAN, HISS and r²SCAN"}, "the_lower_barrier_on_the_curves_is": {"the electron's": "HSE06, DD-r²SCAN, HISS and r²SCAN"}, "the_electron's_capture_is": {"inverted": "HSE06, DD-r²SCAN, HISS and r²SCAN"}, "the_hole's_capture_is": {"inverted": "HSE06, DD-r²SCAN, HISS and r²SCAN"}, "range_of_λ_among_the_hybrids_as_percent_of_its_mean": 9}, "atoms_in_HSE06": {"orbital_that_takes_the_carrier": "By Löwdin's projections at x = 0.5 and one k-point, which can make like atoms differ, it has 49% on H1 (mostly s), 9% on O4 (mostly p), 7% on O2 (mostly p), 6% on O1 (mostly p) and 5% on O5 (mostly p), and 1% on the half of the atoms that is furthest from the defect.", "bonds_and_near_distances_that_change_most_Å_from_0_to_-1": ["H1–Y1 2.775 → 2.294", "Al2–H1 2.002 → 1.780", "Al1–O13 1.964 → 2.178", "Al1–O12 1.974 → 2.187", "Al2–O14 1.984 → 2.185", "O11–Y1 3.151 → 3.343"], "columns": "atom | place at x = 0, in Å from the defect's middle | move to x = 1, in Å | moments at x = 0 and 1, in μB | Bader charges likewise", "nearest_atoms": ["H1 | -1.17 -0.69 0.28 | 0.28 0.16 -0.05 | 0.41 0.00 | -0.08 -0.75", "Y1 | 1.17 0.69 -0.28 | -0.10 -0.09 0.11 | 0.01 0.00 | 2.21 2.19", "Al1 | -1.21 -0.68 2.19 | 0.06 0.04 -0.26 | 0.07 0.00 | 2.58 2.57", "O1 | -0.79 0.86 -0.92 | 0.03 0.17 -0.12 | 0.06 0.00 | -1.65 -1.67", "Al2 | -1.29 -0.71 -1.72 | 0.05 0.02 0.21 | 0.05 0.00 | 2.59 2.58", "O2 | -0.27 -2.08 -0.86 | 0.05 -0.11 -0.03 | 0.07 0.00 | -1.71 -1.73", "O3 | -1.97 -2.20 1.35 | 0.01 -0.02 -0.02 | 0.07 0.00 | -1.71 -1.73", "O4 | 0.50 -0.67 1.44 | 0.18 -0.09 0.14 | 0.07 0.00 | -1.66 -1.68", "O5 | -2.18 0.74 1.36 | -0.04 0.07 -0.02 | 0.06 0.00 | -1.71 -1.73", "O6 | 2.25 2.35 -0.88 | -0.05 -0.08 -0.01 | 0.00 0.00 | -1.65 -1.66", "O7 | 2.06 -1.07 -0.88 | 0.01 -0.01 0.01 | 0.00 0.00 | -1.65 -1.66", "O8 | -2.94 -0.79 -0.86 | -0.01 0.02 0.02 | 0.04 0.00 | -1.72 -1.73", "O9 | 0.36 2.00 1.39 | -0.03 0.00 0.00 | 0.00 0.00 | -1.67 -1.67", "O10 | 2.70 0.75 1.40 | 0.01 0.00 0.02 | 0.00 0.00 | -1.67 -1.68", "O11 | 0.44 2.18 -2.96 | -0.01 0.05 -0.06 | 0.00 0.00 | -1.72 -1.73", "O12 | -0.50 -1.95 3.52 | 0.01 -0.02 0.01 | 0.00 0.00 | -1.73 -1.72", "O13 | -2.67 -0.67 3.50 | 0.00 -0.01 -0.02 | 0.00 0.00 | -1.73 -1.72", "O14 | -1.98 0.59 -3.06 | -0.02 0.03 -0.03 | 0.00 0.00 | -1.72 -1.72"]}, "curves_in_HSE06": {"columns": "x | Q in u½Å | the cell's energy in eV above its own minimum, of Y_Al–H_i(0) | of Y_Al–H_i(-1). Brackets mark a point that the curve leaves out, as one charge's electrons are changing their state there or before it, and a dash one that wasn't obtained.", "points": ["-1.02 | -3.35 | 2.612 | (6.892)", "-0.76 | -2.50 | 1.411 | (5.453)", "-0.51 | -1.66 | 0.610 | 4.222", "-0.25 | -0.83 | 0.149 | 3.108", "0.00 | 0.00 | 0.000 | 2.090", "0.25 | 0.82 | 0.138 | 1.231", "0.50 | 1.64 | 0.538 | 0.570", "0.75 | 2.46 | 1.187 | 0.148", "1.00 | 3.28 | 2.071 | 0.000", "1.25 | 4.08 | 3.153 | 0.155", "1.48 | 4.85 | 4.361 | 0.616", "1.72 | 5.62 | (5.661) | 1.416", "1.95 | 6.40 | – | 2.620"]}, "host_crystal": {"primitive_cell_Å": ["-4.7596 0.0000 0.0000", "2.3798 -4.1219 0.0000", "-2.3798 1.3740 4.3321"], "supercell_matrix": [[-2, -3, -1], [0, 2, -1], [3, 0, -1]], "nearest_image_Å": 12.7, "means_over_directions_in_r²SCAN": {"optical_permittivity": 3.1, "static_permittivity": 10.1, "mean_longitudinal_optical_phonon_meV": 108}, "masses_of_one_band_and_valley_in_HSE06": {"electron": {"density_of_states": 0.38, "harmonic_mean": 0.38}, "hole": {"density_of_states": 2.1, "harmonic_mean": 0.9}}}, "notes_on_the_results": {"notes_with_values_in_HSE06_unless_they_name_another_method": ["Y_Al–H_i(0) is never the lowest charge (a negative U), by at least 1.10 eV: +1 and -1 are equal at 5.25 eV from the valence band's edge.", "This Y_Al–H_i(-1) lies 0.62 eV above the lowest that was found at that charge, and so is metastable. The level between the two charges' lowest states is at 4.14 eV from the valence band's edge."]}, "run_times": ["HSE06 relaxation and search for lower electronic states in our DFT code, 4 runs (191 atoms): 18 to 30 s each on one H100.", "HSE06 in our DFT code: both charges' relaxations, the points of both curves, and the searches for lower electronic states (191 atoms): 134 s on one H100.", "HSE06 relaxation of the perfect supercell, and band edges in the primitive cell, in our DFT code (190 atoms): 22 s on one H200.", "HSE06 electron–phonon couplings with the band edges in our DFT code (191 atoms): 112 s on one H100.", "DD-r²SCAN in our DFT code: both charges' relaxations, the points of both curves, and the searches for lower electronic states (191 atoms): 191 s on one H100.", "DD-r²SCAN relaxation of the perfect supercell, and band edges in the primitive cell, in our DFT code (190 atoms): 14 s on one H200.", "HISS in our DFT code: both charges' relaxations, the points of both curves, and the searches for lower electronic states (191 atoms): 229 s on one H100.", "HISS relaxation of the perfect supercell, and band edges in the primitive cell, in our DFT code (190 atoms): 28 s on one H200.", "r²SCAN in our DFT code: both charges' relaxations, the points of both curves, and the searches for lower electronic states (191 atoms): 601 s on 32 vCPUs (AMD EPYC 9755).", "r²SCAN relaxation of the perfect supercell, and band edges in the primitive cell, in our DFT code (190 atoms): 12 s on 32 vCPUs (AMD EPYC)."]}